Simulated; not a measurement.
{"material": "A free film of antipolar orthorhombic (Pbca) HfO2 with (100) faces, 4 layers of cations thick, at its crystal's own lattice, bare", "series": ["A free film of HfO2 with faces that come from the fluorite cube's {100}, 4 layers of cations thick, at its crystal's own lattice, bare. What changes is the phase and its face.", "A free film of antipolar orthorhombic (Pbca) HfO2 with (100) faces, at its crystal's own lattice, bare. What changes is the thickness.", "A free film of a compound in the phase antipolar orthorhombic (Pbca) with (100) faces, 4 layers of cations thick, at its crystal's own lattice, bare. What changes is the compound."], "method": "Plane-wave PAW DFT in VASP 6.6.1, with static nuclei and a 600 eV cutoff, on a neutral periodic film of Hf8O16 with 14 Å of vacuum and a dipole correction. It was cut from the crystal's r²SCAN+rVV10 structure (indexed on a cell of 9.976, 5.215 and 5.042 Å at 90.0°, 90.0° and 90.0°), with a face of 5.042 × 5.215 Å at 90.0°. Energies are on a 2×2 k-mesh that is shifted off Γ. Levels are on a 2×2 one with Γ, which can miss a band's edge, and so are HSE06's energies, as differences from r²SCAN+rVV10's. One-shot HSE06 is HSE06's energy and levels on r²SCAN+rVV10's orbitals, without self-consistency. There is no vibrational energy, substrate or electrode. The learned potential PET-MAD, with an electrostatic term of ours, relaxed 319 arrangements of a face on 2 cuts of the crystal, with the inside held, and then 49 whole films. It also relaxed 25 starts made from the forms that like films take at another thickness or strain, in a smaller cell or in a like compound. With steps from PET-MAD, r²SCAN+rVV10 relaxed 4 structures, and this is the lowest that keeps the phase. The others ended +0.14, +0.30 and -1.15 eV from it. No larger cell was searched, and no other phase unless this film or a like one fell into it. Every atom was free, with no symmetry. The other functionals' values are single points on that structure and on its crystal's. By our own marks, a film keeps its phase if at most a twentieth of its middle layers' bonds break, as few are new, and as vectors they lie within 0.35 Å of the crystal's on average. A bond that moves by over 1.2 Å counts as broken.", "known_errors": ["r²SCAN+rVV10's bare surface energies, as means over Wulff shapes, against 17 measured on oxides, nearly all by calorimetry on powders: 28% off on average (our mark is 25%), and 7 are too large in size; the changes between them are 79% off (mark 50%), and 37 of 49 go the right way. This missed our marks. The measurements disagree too: monoclinic ZrO2 has 3.45 J/m² by its heat of solution (Radha et al., 2009), and 1.93 by that of adsorbing water (Drazin and Castro, 2015).", "r²SCAN+rVV10's shifts of the outer atoms, against 18 from diffraction on TiO2, Al2O3, MgO and ZnO: 64% off on average (our mark is 40%), and 12 are too large in size; 16 of 18 have the right sign. This missed our marks.", "The crystals' ionisation energies in HSE06, one-shot or self-consistent, against 9 from photoemission on oxides and GaN: 7% off on average (our mark is 10%), and 3 are too large in size; the changes between them are 71% off (mark 50%), and 24 of 27 go the right way. This missed our marks.", "A search with twice the effort, from another seed, found a lower form, by over 0.02 J/m², in 0 of 40 bare films that keep their phase. The largest gain was 0.00 J/m², or 0% of their mean surface energy.", "The records give the forms so found, but a film with no such start may have missed as much.", "In PBEsol, Quantum ESPRESSO's energies for each area differ from VASP's by 1.1% on average, in 82 of our bare films.", "On average over the 348 of our bare HfO2 films that had both, one-shot HSE06 differs from self-consistent HSE06 by 0.3% in the energy for each area, +0.05 eV (+0.6%) in the ionisation energy and +0.13 eV (+2.5%) in the gap.", "Another code, our DFT code, with its own PAW files, puts the polar, antipolar and tetragonal crystals' r²SCAN+rVV10 energies over the monoclinic's within 2.1 meV per cation of VASP's, and within 3.5%."], "doubts": ["Some of these results are doubtful; see the notes after them."], "thickness_at_the_crystal's_density_nm": 1.0, "r²SCAN+rVV10_phase": "Of the 44 bonds that its middle has as cut, it has broken 0, and it has made 0 new. As vectors they lie 0.12 Å from the crystal's. The coordination there is 6.9. So it keeps its phase. It is only metastable, as another film that was found lies 1.15 eV a cell (143 meV per cation) lower in r²SCAN+rVV10, at the same lattice. Of the 44 bonds that that one's middle has as cut, it has broken 16, and it has made 4 new. As vectors they lie 0.90 Å from the crystal's. The coordination there is 5.8. So it has left its phase, as it was cut. Of the compound's crystals that we calculated, each turned and strained to fit, the nearest to its middle is non-polar orthorhombic (Pbcn), with the atoms a root-mean-square 0.12 Å off, and the next is tetragonal (P4₂/nmc), at 0.36 Å.", "energies": {"about": "The film's energy over that of its crystal, for the area of its two faces, so it's their mean.", "surface_energy_J_per_m2": {"r²SCAN+rVV10": 2.363, "r²SCAN": 2.107, "PBEsol": 1.943, "LDA": 2.163, "one-shot HSE06": 1.953, "HSE06": 1.946, "spread_as_percent_of_the_main_value": 18}, "the_compound's_usual_phase": "monoclinic (P2₁/c)", "the_film's_energy_over_that_phase's_crystal_meV_per_cation": {"r²SCAN+rVV10": 993.4, "r²SCAN": 908.7, "PBEsol": 839.6, "LDA": 916.5, "one-shot HSE06": 858.3, "HSE06": 856.4}, "its_own_crystal's_part_of_that_meV_per_cation": {"r²SCAN+rVV10": 24.0, "r²SCAN": 44.1, "PBEsol": 42.3, "LDA": 28.9, "one-shot HSE06": 56.9, "HSE06": 57.8}}, "r²SCAN+rVV10_stress": {"about": "The film's stress beyond its crystal's, as the mean of its two faces. It's positive where a face would shrink, and x is along the cell's first axis.", "surface_stress_N_per_m": {"xx": -2.35, "yy": 0.78, "xy": 0.0}}, "levels_eV": {"the_top's_vacuum_over_the_bottom's": {"r²SCAN+rVV10": 0.0, "r²SCAN": 0.0, "PBEsol": 0.0, "LDA": 0.0, "HSE06": 0.0}, "about_the_edges": "Against the vacuum beside each face. The film's own edges are its last filled and first empty levels, wherever in the film they lie. The crystal's edges are those of the bulk, placed by the mean potential at the middle layers' cations, so they leave out surface states and confinement.", "the_film's_own_edges": {"r²SCAN+rVV10": {"top": {"ionisation_energy": 7.45, "electron_affinity": 3.14}, "bottom": {"ionisation_energy": 7.45, "electron_affinity": 3.14}, "gap": 4.31}, "one-shot HSE06": {"top": {"ionisation_energy": 8.2, "electron_affinity": 2.71}, "bottom": {"ionisation_energy": 8.2, "electron_affinity": 2.71}, "gap": 5.49}, "HSE06": {"top": {"ionisation_energy": 8.17, "electron_affinity": 2.79}, "bottom": {"ionisation_energy": 8.17, "electron_affinity": 2.79}, "gap": 5.39}}, "the_crystal's_edges": {"r²SCAN+rVV10": {"top": {"ionisation_energy": 7.98, "electron_affinity": 3.06}, "bottom": {"ionisation_energy": 7.98, "electron_affinity": 3.06}, "gap": 4.92}, "one-shot HSE06": {"top": {"ionisation_energy": 8.74, "electron_affinity": 2.56}, "bottom": {"ionisation_energy": 8.74, "electron_affinity": 2.56}, "gap": 6.18}, "HSE06": {"top": {"ionisation_energy": 8.74, "electron_affinity": 2.65}, "bottom": {"ionisation_energy": 8.73, "electron_affinity": 2.65}, "gap": 6.09}}}, "r²SCAN+rVV10_structure": {"about": "Coordinations are Hoppe's effective ones, with their weighted bond lengths. An anion's charge is Bader's, with its hydrogens'. A face's anions are those down to 1.2 Å under its outer layer of cations.", "space_group_within_0.05_A": "Pca2_1", "its_cut_leaves_two_like_faces": true, "the_crystal": {"coordination": 6.9, "bond_A": 2.132, "bader_charge_e": 2.66, "anions": ["8 O on 3 cations at 2.10 Å, -1.32 e", "8 O on 4 cations at 2.17 Å, -1.34 e"]}, "layers_of_cations_from_the_top": {"coordination": [5.4, 6.9, 6.9, 5.4], "bond_A": [2.074, 2.131, 2.131, 2.074], "bader_charge_e": [2.57, 2.65, 2.65, 2.57]}, "spacings_between_them_A": [2.245, 2.698, 2.245], "their_changes_from_the_crystal's_percent": [-2.4, 0.4, -2.4], "each_face's_anions_and_any_foreign_ones_inside": {"top": ["2 O on 2 cations at 1.98 Å, -1.23 e", "2 O on 4 cations at 2.21 Å, -1.36 e"], "bottom": ["2 O on 2 cations at 1.98 Å, -1.23 e", "2 O on 4 cations at 2.21 Å, -1.36 e"]}, "cell_A": [[5.042, 0.0, 0.0], [0.0, 5.215, 0.0], [0.0, 0.0, 23.2]], "fractional_positions": {"O": "0.4067 0.1544 0.6974; 0.9066 0.3516 0.6974; 0.4950 0.7330 0.6201; 0.9950 0.7728 0.6200; 0.0079 0.2489 0.5936; 0.5079 0.2568 0.5936; 0.1294 0.6263 0.5179; 0.6294 0.8793 0.5178; 0.6294 0.3793 0.4822; 0.1294 0.1263 0.4821; 0.5079 0.7568 0.4064; 0.0079 0.7489 0.4064; 0.9950 0.2727 0.3800; 0.4950 0.2330 0.3799; 0.9065 0.8516 0.3026; 0.4066 0.6543 0.3026", "Hf": "0.7356 0.0683 0.6549; 0.2356 0.4375 0.6549; 0.7540 0.5487 0.5582; 0.2540 0.9571 0.5582; 0.2540 0.4571 0.4418; 0.7540 0.0487 0.4418; 0.2356 0.9375 0.3451; 0.7356 0.5682 0.3451"}}, "notes_on_the_results": {"doubts": ["Any faces with which it leaves its phase are passed over, so its faces needn't be those that it has at other thicknesses.", "No barrier towards the lower film was calculated, so this one may only rest on a shoulder on the way there."]}, "run_times": ["a crystal's r²SCAN+rVV10 relaxation in VASP, with steps from PET-MAD, 3 runs (12 to 24 atoms): 415 to 482 s each on 16 vCPUs (AMD EPYC).", "a search of the faces with the learned potential PET-MAD, 3 runs (24 atoms): 137 to 321 s each on 16 vCPUs (AMD EPYC, Intel Xeon).", "a film's r²SCAN+rVV10 relaxation in VASP, with steps from PET-MAD, 4 runs (24 atoms): 208 to 430 s each on 16 vCPUs (AMD EPYC, Intel Xeon).", "relaxations with the learned potential PET-MAD, 5 runs (24 atoms): 20 to 50 s each on 8 vCPUs (AMD EPYC, Intel Xeon).", "a film's single points in VASP, in r²SCAN+rVV10, r²SCAN, PBEsol and the LDA, with Bader's charges by critic2 (24 atoms): 353 s on 16 vCPUs (AMD EPYC).", "a film's one-shot HSE06 single point in VASP, after one in r²SCAN+rVV10 (24 atoms): 203 s on 16 vCPUs (AMD EPYC).", "a film's HSE06 single point in VASP, after one in r²SCAN+rVV10 (24 atoms): 1,590 s on 16 vCPUs (AMD EPYC).", "a crystal's single points in VASP, in r²SCAN+rVV10, r²SCAN, PBEsol and the LDA, with Bader's charges by critic2 (24 atoms): 301 s on 8 vCPUs (AMD EPYC).", "a crystal's one-shot HSE06 single point in VASP, after one in r²SCAN+rVV10, 2 runs (24 atoms): 127 to 238 s each on 16 vCPUs (AMD EPYC, Intel Xeon).", "a crystal's HSE06 single point in VASP, after one in r²SCAN+rVV10, 3 runs (12 to 24 atoms): 583 to 3,796 s each on 32 vCPUs (AMD EPYC).", "a crystal's single points in VASP, in r²SCAN+rVV10, r²SCAN, PBEsol and the LDA, with Bader's charges by critic2, 2 runs (12 to 24 atoms): 176 to 325 s each on 16 vCPUs (AMD EPYC).", "a crystal's one-shot HSE06 single point in VASP, after one in r²SCAN+rVV10 (12 atoms): 135 s on 8 vCPUs (AMD EPYC).", "a crystal's r²SCAN+rVV10 relaxation in VASP, with steps from PET-MAD, 6 runs (12 atoms): 264 to 519 s each on 8 vCPUs (AMD EPYC)."]}